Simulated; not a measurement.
{"formula": "LaVO3", "space_group": "Imma", "property": "Bader charges", "method": {"name": "r²SCAN+U (U = 1 eV on V), with Bader's analysis of the density", "program": "our DFT code", "known_error": "In our tests on over 100 crystals, our DFT code's and VASP's mean charges of an element differed by 0.01 e in the median, and by about 0.3 e at most, in perchlorates, where our DFT code's match a calculation with all the electrons."}, "notes": ["A Bader charge is not an oxidation state: in a salt it's usually smaller, and in an alloy it also counts how the atoms share the space.", "Our own script averages the atoms' charges, and gives any maximum of the density on a bond between two like atoms of a non-metal or metalloid to those atoms.", "The remaining notes are on the crystal's structure and ground state.", "In our tests on oxides, the gap in r²SCAN with a U missed measured ones by 0.5 eV on average, and was about as often too wide as too narrow.", "r²SCAN+U can choose the wrong magnetic order, or give one to a crystal that really has none.", "With a U, an order of the d orbitals can distort a crystal far more than it really does."], "caution": "The crystal's structure or ground state is in some doubt; see the notes after the results.", "structure": {"cell": {"a": 5.458, "b": 7.947, "c": 5.582}, "sites": [["La", "4e", 0, 0.25, 0.4954], ["V", "4a", 0, 0, 0], ["O", "4e", 0, 0.25, 0.9188], ["O", "8g", 0.25, 0.0452, 0.25]], "relaxed_in": "r²SCAN+U (U = 1 eV on V)", "starting_structure": "a calculated one from the Open Quantum Materials Database"}, "values": {"mean_charges_e": {"La": 2.13, "V": 1.93, "O": -1.35}, "mean_basin_volumes_Å3": {"La": 17.5, "V": 7.5, "O": 11.8}}, "ground_state": {"method": "r²SCAN+U", "program": "our DFT code", "energy_above_hull_meV_per_atom": 0, "magnetic_order": "antiferromagnetic"}, "notes_on_the_results": {"notes": ["The remaining notes are on the crystal's structure and ground state.", "The crystal's relaxation began in space group R-3c with 10 atoms in the primitive cell, and didn't keep that symmetry.", "The lowest calculated mixture of competing phases rests on the fitted energy of V, with which that metal's compounds are usually off by 0.1 eV for each of its atoms, and seldom by over 0.3. Alloys and other metal-rich compounds of V are left out in r²SCAN+U, and one of them might lower the mixture."]}, "run_times": {"this_property": ["Our DFT code, r²SCAN+U single point with Bader charges (20 atoms, 150 k-points, spin-polarised): 17 s on 16 vCPUs (AMD EPYC)."]}}